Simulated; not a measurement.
{"formula": "BaPd2Si2", "space_group": "C2/m", "property": "plasma frequency and Fermi velocity", "method": {"name": "r²SCAN", "program": "The DFT code and BoltzTraP2 26.3.1", "known_error": "In our tests on 28 metals, its plasma frequencies missed the measured ones by 13% in the median and were mostly too high, most of all in the magnets Fe and FeSn, at 1.7 and 2.6 times the measured."}, "notes": ["BoltzTraP2 interpolated the bands from 498 irreducible k-points. The sums over the Fermi surface are at 300 K, without spin–orbit coupling. The plasma frequency is Drude's, unscreened. All electrons are taken to have one mean free path λ, which isn't calculated. Correlations that make electrons heavier are left out."], "caution": "The crystal's structure or ground state is in some doubt; see the notes after the results.", "values": {"plasma_frequency_eV": 3.63, "rms_fermi_velocity_1e5_m_per_s": 6.07, "resistivity_times_mean_free_path_1e-16_ohm_m2": 23.4, "lowest_plasma_frequency_eV": 3.5, "highest_plasma_frequency_eV": 3.87, "resistivity_times_mean_free_path_along_best_axis_1e-16_ohm_m2": 21.5, "resistivity_times_mean_free_path_along_worst_axis_1e-16_ohm_m2": 26.2}, "structure": {"cell": {"a": 5.618, "b": 6.995, "c": 6.182, "beta": 111.62}, "sites": [["Ba", "2a", 0, 0, 0], ["Pd", "4h", 0, 0.2029, 0.5], ["Si", "4i", 0.3718, 0, 0.6358]], "relaxed_in": "r²SCAN", "starting_structure": "a calculated one from the Alexandria database"}, "ground_state": {"method": "r²SCAN", "program": "dft", "energy_above_hull_meV_per_atom": 25, "magnetic_order": "none"}, "notes_on_the_results": {"notes": ["The plasma frequency is 3.87 eV at 16° from a, 3.51 along b and 3.50 at 16° from the normal to the ab plane, with a root mean square of 3.63. On their own k-mesh, these sums have 0.31 states per eV and atom at the Fermi level.", "The resistivity times λ is 21.5 × 10⁻¹⁶ Ω m² at 4° from [10−1], 22.8 along b and 26.2 at 2° from [101], with a harmonic mean of 23.4.", "The remaining notes are on the crystal's structure and ground state.", "The crystal lies 25 meV per atom above another structure of this formula, one built by analogy with a form of BaPt₂Si₂, in space group C2/c."]}, "run_times": {"this_property": ["r²SCAN single point with band energies (5 atoms, 384 k-points, bands at 196 k-points): 32 s on 4 vCPUs (Intel Xeon).", "r²SCAN single point with band energies, 2 runs (5 atoms, 384 k-points): 6 s (bands at 320 k-points) and 19 s (bands at 498 k-points) on 16 vCPUs.", "BoltzTraP2, band interpolation and Boltzmann transport, 2 runs (5 atoms, 4 bands): 4 s (498 irreducible k-points) and 14 s (196 irreducible k-points) on 4 vCPUs (AMD EPYC).", "Together these used 10 vCPU-minutes."]}}